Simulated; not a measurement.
{"formula": "Ca3Ni2In3", "space_group": "C2/m", "property": "plasma frequency and Fermi velocity", "method": {"name": "r²SCAN", "program": "The DFT code and BoltzTraP2 26.3.1", "known_error": "In our tests on 28 metals, its plasma frequencies missed the measured ones by 13% in the median and were mostly too high, most of all in the magnets Fe and FeSn, at 1.7 and 2.6 times the measured."}, "notes": ["BoltzTraP2 interpolated the bands from 2240 irreducible k-points. The sums over the Fermi surface are at 300 K, without spin–orbit coupling. The plasma frequency is Drude's, unscreened. All electrons are taken to have one mean free path λ, which isn't calculated. Correlations that make electrons heavier are left out."], "values": {"plasma_frequency_eV": 4.26, "rms_fermi_velocity_1e5_m_per_s": 6.13, "resistivity_times_mean_free_path_1e-16_ohm_m2": 17.3, "lowest_plasma_frequency_eV": 3.35, "highest_plasma_frequency_eV": 4.83, "resistivity_times_mean_free_path_along_best_axis_1e-16_ohm_m2": 13.2, "resistivity_times_mean_free_path_along_worst_axis_1e-16_ohm_m2": 26.0}, "structure": {"cell": {"a": 17.438, "b": 4.206, "c": 5.254, "beta": 99.72}, "sites": [["Ca", "2a", 0, 0, 0], ["Ca", "4i", 0.1622, 0, 0.577], ["Ni", "4i", 0.2255, 0, 0.0854], ["In", "2d", 0, 0.5, 0.5], ["In", "4i", 0.3586, 0, 0.9264]], "relaxed_in": "r²SCAN", "starting_structure": "a calculated one from the Alexandria database"}, "ground_state": {"method": "r²SCAN", "program": "dft", "energy_above_hull_meV_per_atom": 26, "magnetic_order": "none"}, "notes_on_the_results": {"notes": ["The plasma frequency is 4.83 eV along b, 4.45 along a and 3.35 normal to the ab plane, with a root mean square of 4.26. On their own k-mesh, these sums have 0.44 states per eV and atom at the Fermi level.", "The resistivity times λ is 13.2 × 10⁻¹⁶ Ω m² along b, 16.8 at 3° from a and 26.0 at 3° from the normal to the ab plane, with a harmonic mean of 17.3."]}, "run_times": {"this_property": ["r²SCAN single point with band energies, 8 runs (8 atoms, 240 k-points): from 13 s (bands at 112 k-points) to 32 s (bands at 1,120 k-points) on 16 vCPUs (AMD EPYC), summing to 2.9 min.", "BoltzTraP2, band interpolation and Boltzmann transport, 4 runs (8 atoms, 5 bands): from 5 s (112 irreducible k-points) to 32 s (2,240 irreducible k-points) on 4 vCPUs (AMD EPYC), summing to 49 s.", "Together these used 49 vCPU-minutes."]}}